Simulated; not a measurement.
{"formula": "Ca3ScGa4", "space_group": "P4/mmm", "property": "orbital make-up of the electronic states", "method": {"name": "r²SCAN, with Löwdin's projections of the states", "program": "our DFT code", "known_error": "In our tests on 61 crystals, our DFT code and VASP agreed within 0.05 eV on a centre and 1 point on a share nine times in ten, but another choice of orbitals often changes a share by 10 to 60% of itself, and typically moves a centre by 0.1 eV, or by 0.3 for an early metal's d and 0.7 for a metal's p."}, "notes": ["Our DFT code projects the states on free atoms' orbitals, made orthogonal by Löwdin's method, and our own script averages over energy, so counts and shares are approximate.", "A shell's centre is the mean energy of the middle 80% of its filled states, over all its element's atoms, and its marks are the means around their 10% and 90% points. Its count includes its share of the bonds, so a formally empty shell has one too.", "Energies are from the Fermi level, and states are counted down to −17 eV. A shell may have gaps between its marks, so its centre is a mean and needn't be a level. Weight in a distant band can pull a mark far out, and the centre too.", "Densities of states are of both spins, and are converged to about 5%, except beside narrow peaks and in dips. Those at the Fermi level are averaged over about 0.1 eV, so beside a steep edge they take in its tail.", "The rest of the states lies in shells that aren't named, such as most elements' outer s, or in no orbital, as between the atoms. Most metals' empty p shells aren't projected on, so their neighbours' counts and shares take in part of that weight.", "The empty d shell of Ca is projected on for the shares, and not for the counts.", "The d shells of Ca and Sc are wide enough to take in part of the neighbours' states, so their weight in the filled states and at the Fermi level can be too high."], "values": {"filled_shells": {"Sc 3d": {"electrons_per_atom": 1.8, "centre_eV": -1.87, "lower_mark_eV": -5.8, "upper_mark_eV": -0.2}, "Ga 4s": {"electrons_per_atom": 1.5, "centre_eV": -6.03, "lower_mark_eV": -7.6, "upper_mark_eV": -3.0}, "Ga 4p": {"electrons_per_atom": 2.6, "centre_eV": -1.77, "lower_mark_eV": -4.9, "upper_mark_eV": -0.5}}, "states_at_the_fermi_level_per_eV_per_atom": 0.47, "mean_states_per_eV_per_atom_in_ranges_from_the_fermi_level": {"−1.5 to 0 eV": 0.53, "−0.3 to 0 eV": 0.47, "0 to 0.3 eV": 0.42, "0 to 1.5 eV": 0.59}, "shares_at_the_fermi_level_percent": {"Ga 4p": 45, "Ca 3d": 24, "Sc 3d": 23, "Ga 4s": 4, "the rest": 4}, "states_at_the_fermi_level_per_eV_per_atom_of_its_element": {"Ca 3d": 0.31, "Sc 3d": 0.85, "Ga 4s": 0.038, "Ga 4p": 0.42}}, "structure": {"cell": {"a": 3.545, "c": 14.446}, "sites": [["Ca", "1a", 0, 0, 0], ["Ca", "2g", 0, 0, 0.2617], ["Sc", "1b", 0, 0, 0.5], ["Ga", "2h", 0.5, 0.5, 0.1313], ["Ga", "2h", 0.5, 0.5, 0.3981]], "relaxed_in": "r²SCAN", "starting_structure": "a calculated one from the Alexandria database"}, "ground_state": {"method": "r²SCAN", "program": "our DFT code", "energy_above_hull_meV_per_atom": 55, "magnetic_order": "none"}, "notes_on_the_results": {"notes": ["Within 1.5 eV of the Fermi level the density of states, per eV and atom and averaged over about 0.1 eV, is highest (0.83) at +0.95 eV. Within 1.5 eV of the Fermi level it is lowest (0.40) at +0.20 eV."]}, "run_times": {"this_property": ["Our DFT code, r²SCAN single point with density of states, 2 runs (8 atoms, 300 k-points, 1,805-point k-mesh for the density of states): 11 to 13 s each on 16 vCPUs (AMD EPYC).", "Of these, the runs added for the analysis of the shells (methods run: r²SCAN) used 3.5 vCPU-minutes.", "Of these, the runs added for the analysis of the Fermi level (methods run: r²SCAN) used 2.9 vCPU-minutes.", "A calculation may also rest on runs that weren't added for it."]}}